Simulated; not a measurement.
{"formula": "Zn2NI", "space_group": "Pnma", "property": "refractive index and optical absorption", "method": {"name": "r²SCAN by independent particles, moved to HSE06's gap, without excitons, local fields, phonons or spin–orbit coupling", "program": "dft", "known_error": "In our tests on 54 crystals with direct gaps over 1.2 eV, it missed the refractive index measured below the gap by 3% on average, while Abbe numbers were about a quarter too high, and absorption near the edge was often only half the measured."}, "notes": ["If p, d or f levels of I form a band edge, spin–orbit coupling mixes them, which can brighten a weak or forbidden transition, though not one that parity forbids, and can shrink the spread between polarisations.", "The onsets share the error of HSE06's gap. In our tests on 150 semiconductors to which it gave 1 to 4 eV, HSE06 missed the measured gap by 0.3 eV on average, and was up to about 1 eV too narrow in ionic ones.", "The remaining notes are on the crystal's structure and ground state.", "The gap in r²SCAN is typically 20 to 30% too narrow, by our tests.", "With spin–orbit coupling a gap in r²SCAN is usually too narrow, so it needn't be nearer the real one than the gap without."], "caution": "Some of these results are doubtful; see the notes after them.", "values": {"refractive_index_at_long_wavelengths": 2.37, "electronic_permittivity": 5.61, "refractive_index_at_589_nm": 2.49, "refractive_index_at_589_nm_by_polarisation": {"along a": 2.45, "along b": 2.51, "along c": 2.5}, "birefringence_at_long_wavelengths": 0.062, "birefringence_at_589_nm": 0.065, "abbe_number": 15, "onset_of_direct_absorption_at_1_per_μm_eV": 3.18, "onset_above_band_gap_eV": 0.25, "onset_of_direct_absorption_at_10_per_μm_eV": 4.17, "direct_absorption_at_589_nm_per_μm": 0, "efficiency_of_an_ideal_solar_cell_0.5_μm_thick_by_direct_absorption_percent": 3.1}, "structure": {"cell": {"a": 6.378, "b": 6.252, "c": 7.952}, "sites": [["Zn", "4a", 0, 0, 0], ["Zn", "4c", 0.1564, 0.25, 0.2992], ["N", "4c", 0.4434, 0.25, 0.3734], ["I", "4c", 0.4174, 0.25, 0.8827]], "relaxed_in": "r²SCAN", "starting_structure": "a calculated one from the Materials Project"}, "ground_state": {"method": "r²SCAN", "program": "dft", "energy_above_hull_meV_per_atom": 0, "magnetic_order": "none"}, "notes_on_the_results": {"notes": ["Every transition is moved up by 0.64 eV, which makes the least direct gap 2.99 eV, as in HSE06. The band gap in HSE06 is 2.93 eV, and without phonons nothing is absorbed between the two.", "The transition across r²SCAN's least direct gap, at Γ, is forbidden or nearly so: its Kane energy 2|p|²/m is under 0.01 eV. The first transition at that point whose mean Kane energy is 1 eV or more lies 0.04 eV higher.", "Some polarisation reaches 1 per μm at 3.05 eV, and at 3.56 eV all of them do, a spread of 0.51 eV. By axis, it is first reached at 3.05 eV along a, 3.56 eV along b and 3.25 eV along c.", "Up to 10 eV, the mean ε₂, smoothed, has a peak of 9.5 at 5.7 eV.", "Sunlight (AM1.5G) offers 2.3 mA/cm² above the band gap of 2.93 eV, of which a film 500 nm thick on a mirror, with no reflection at its front, absorbs 1.3 by direct transitions. With only the radiative loss of a perfect absorber with that gap, a film's efficiency would be 3.1%.", "Spin–orbit coupling, which is left out, narrows the least direct gap by 0.14 eV, and may move the onsets by as much."]}, "run_times": {"this_property": ["HSE06 single point with band energies (16 atoms, 36 k-points, bands at 7 k-points): 31 s on 16 vCPUs (AMD EPYC).", "r²SCAN single point with independent-particle optics, 2 runs (16 atoms, 72 k-points): 26 s (1 k-point for the optics, 26 empty bands) and 9.2 min (62 empty bands) on 4 vCPUs (AMD EPYC).", "Together these used 47 vCPU-minutes."]}}